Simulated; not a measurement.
{"formula": "ReOBr4", "space_group": "I4/m", "property": "relaxed structure and formation energy", "method": {"name": "r²SCAN+rVV10", "program": "dft", "known_error": "On crystals of molecules or chains in our tests, it missed measured formation enthalpies by 0.07 eV per atom and volumes by 3% on average. Its competing phases and elements may have used any of our builds. Put on one zero, their energies agreed within 0.13 meV per atom in nine of ten, but about one magnetic run in fifty ended in another state."}, "notes": ["A learned potential took the relaxation's first steps, and DFT finished it. No distortion of lower symmetry was looked for, except any that an order of spins or orbitals brings, so the crystal may be unstable against one.", "The values with spin–orbit coupling rest on a further run, with no atom moved and the spins started along c. All the others leave it out.", "The hull is built from a list of measured and predicted phases of these elements, in the same method. Most of those were relaxed by a learned potential and then loosely by DFT, which in a few left the potential's cell as it was.", "In our tests the cohesive energies of 22 transition metals missed by 0.4 eV per atom on average, and a compound carries its elements' errors in proportion.", "The states at the Fermi level are averaged over about 0.1 eV.", "The formation energy is relative to hcp Re, O₂ molecules and solid Br₂.", "Our list of phases has no other structure of this formula, so none was compared.", "Without a U, r²SCAN+rVV10 can turn an insulating oxide or halide with moments into a metal.", "The magnetic orders were compared without spin–orbit coupling, which is strong on Re, and can change which is lowest.", "r²SCAN+rVV10 can give a metal moments that are too large, or that the real one lacks, and can choose the wrong order."], "caution": "Some of these results are doubtful; see the notes after them.", "structure": {"cell": {"a": 9.104, "c": 3.694}, "sites": [["Re", "2a", 0, 0, 0], ["O", "2b", 0, 0, 0.5], ["Br", "8h", 0.0689, 0.2613, 0]], "relaxed_in": "r²SCAN+rVV10", "before_relaxation": {"source": "a guess, made by putting other elements into another crystal's structure, and relaxing or resizing it with learned potentials", "space_group": "I4/m", "cell": {"a": 9.442, "c": 3.682}, "sites": [["Re", "2a", 0, 0, 0], ["O", "2b", 0, 0, 0.5], ["Br", "8h", 0.071, 0.2527, 0]]}}, "values": {"formation_energy_eV_per_atom": -0.673, "energy_above_hull_meV_per_atom": 0, "cohesive_energy_eV_per_atom": 3.47, "band_gap_eV": 0.0, "states_at_fermi_level_per_eV_per_atom": 0.35, "unenhanced_sommerfeld_coefficient_mJ_per_K2_per_mol_of_atoms": 0.83, "density_g_per_cm3": 5.66, "volume_Å3_per_atom": 25.51, "magnetic_order": "ferromagnetic", "kind_of_order_is_decided_in_this_method": false, "net_moment_μB_per_formula_unit": 1.0, "formation_energy_with_spin_orbit_eV_per_atom": -0.667, "band_gap_with_spin_orbit_eV": 0.0, "states_at_fermi_level_with_spin_orbit_per_eV_per_atom": 0.41, "dimensions_of_bonding": 1, "is_polar": false, "nearest_neighbours_Å": {"Re–O": 1.85, "Re–Br": 2.46}, "neighbours": {"Re": "2 O at 1.85 Å (180° apart) and 4 Br at 2.46 Å [ReO₂Br₄ octahedron]", "O": "2 Re at 1.85 Å (180° apart)", "Br": "1 Re at 2.46 Å"}, "shortest_distances_of_other_pairs_Å": {"Re–Re": 3.69}, "lowest_mixture_of_other_formulas": [{"formula": "ReBr5", "space_group": "P-1", "share_of_atoms": 0.5, "formation_energy_eV_per_atom": -0.356, "structure_is_from": "OQMD"}, {"formula": "ReO2Br2", "space_group": "I4/mmm", "share_of_atoms": 0.417, "formation_energy_eV_per_atom": -1.123, "structure_is_from": "OQMD"}, {"formula": "Br2", "share_of_atoms": 0.083}], "energy_above_that_mixture_meV_per_atom": -27}, "notes_on_the_results": {"notes": ["Through its 2 O and 4 Br, Re shares corners with 2 Re (Re–O–Re 180°).", "The strongest bonds, judged by their lengths, form chains, and the shortest contact between those is Br–Br at 3.69 Å.", "The relaxed crystal is itself among the listed phases, one built by analogy with a form of WOBr₄.", "The magnetic order is undecided, since the lowest states are too close to rank with confidence.", "The Re ions lie on a symmetry axis and, by a rough count from the net moment, may have their d level partly filled. Uniform strains that split it led to no clearly lower state, but no run started from a Jahn–Teller distortion that alternates from ion to ion. So r²SCAN+rVV10 could have missed a gap that needs such a distortion, or an order of the orbitals or charges."]}, "run_times": {"relaxation_and_ground_state": ["The learned potential PET-MAD, first guess at the structure, which DFT may not use (6 atoms): 13 s on 4 vCPUs (Intel Xeon).", "r²SCAN+rVV10 single point, 9 runs: from 5 s (6 atoms, 81 k-points, spin-polarised, light settings) to 16 s (12 atoms, 80 k-points, spin-polarised, light settings) on 4 vCPUs, summing to 68 s.", "r²SCAN+rVV10 single point, 4 runs (12 atoms, spin-polarised, light settings): from 5 s (80 k-points) to 9 s (96 k-points) on 16 vCPUs (AMD EPYC), summing to 27 s.", "r²SCAN+rVV10 relaxation, 5 runs (spin-polarised): from 11 s (6 atoms, 320 k-points, 7 steps) to 24 s (12 atoms, 324 k-points, 5 steps) on 16 vCPUs (AMD EPYC), summing to 90 s.", "r²SCAN+rVV10 single point with band energies, 2 runs (6 atoms, 648 k-points, spin-polarised): 8 s (bands at 25 k-points) and 12 s (bands at 201 k-points) on 16 vCPUs (AMD EPYC).", "r²SCAN+rVV10 single point with density of states (6 atoms, 192 k-points, 1,536-point k-mesh for the density of states, spin-polarised): 9 s on 16 vCPUs (AMD EPYC).", "r²SCAN+rVV10+SOC single point with density of states (6 atoms, 192 k-points, 1,536-point k-mesh for the density of states): 18 s on 16 vCPUs (AMD EPYC).", "Together these used 49 vCPU-minutes."]}}